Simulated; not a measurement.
{"formula": "C6H6ClN", "space_group": "P2_1/c", "property": "band gap", "method": {"name": "HSE06, without phonons or spin–orbit coupling, but for the values that name the coupling", "program": "dft", "known_error": "In our tests on crystals of molecules or rare-gas atoms, HSE06's gap was 2 to 4.6 eV narrower than our G₀W₀'s and 3.8 narrower than one measured band gap, though 0.3 above one edge of absorption."}, "notes": ["HSE06's band edges were sought on its k-mesh, at points where the ground state's bands lie at or near their edges, and where its own levels pointed to a narrower gap. So a place that symmetry doesn't fix is usually taken from those bands, and is only rough.", "Coordinates of k are in the reciprocal axes of the conventional cell."], "structure": {"cell": {"a": 6.49, "b": 9.902, "c": 8.871, "beta": 93.55}, "sites": [["C", "4e", 0.0136, 0.1706, 0.0667], ["C", "4e", 0.057, 0.0312, 0.2859], ["C", "4e", 0.1412, 0.119, 0.1842], ["C", "4e", 0.1514, 0.499, 0.235], ["C", "4e", 0.1931, 0.632, 0.4454], ["C", "4e", 0.3359, 0.6828, 0.5709], ["H", "4e", 0.0738, 0.2379, -0.0165], ["H", "4e", 0.1515, 0.5132, 0.878], ["H", "4e", 0.2223, 0.0701, 0.6584], ["H", "4e", 0.2547, 0.7204, 0.666], ["H", "4e", 0.3039, 0.1449, 0.1949], ["H", "4e", 0.4509, 0.6071, 0.6064], ["N", "4e", 0.2754, 0.5478, 0.3473], ["Cl", "4e", 0.4802, 0.6733, 1.0047]], "relaxed_in": "r²SCAN+rVV10", "starting_structure": "a measured one from the Crystallography Open Database"}, "values": {"band_gap_eV": 5.17, "gap_type": "indirect, but nearly direct", "valence_top_at": "zone-boundary point k = (0.5, 0, −0.5)", "conduction_bottom_at": "near k = (0.32, 0.41, 0.37)", "least_direct_gap_eV": 5.2, "least_direct_gap_at": "near k = (0.5, 0.29, −0.08)", "band_gap_with_spin_orbit_eV": 5.17}, "ground_state": {"method": "r²SCAN+rVV10", "program": "dft", "energy_above_hull_meV_per_atom": 283, "band_gap_eV": 3.98, "magnetic_order": "none"}, "notes_on_the_results": {"notes": ["Spin–orbit coupling doesn't change the gap in r²SCAN on this structure, and so is taken not to change HSE06's.", "The remaining notes are on the crystal's structure and ground state.", "Its volume ends 7% smaller than in the measured structure from which it began. The calculation leaves out thermal and zero-point expansion.", "Another structure of this formula, a measured one (COD 1520159) in space group Pnma, made of separate C₆H₆NCl molecules whose atoms are bonded differently, lies 31 meV per atom below the crystal."]}, "run_times": {"this_property": ["HSE06 single point with band energies (56 atoms, 12 k-points, bands at 9 k-points): 68 s on 16 vCPUs (Intel Xeon).", "r²SCAN single point, 2 runs (56 atoms): 4 s (20 k-points) and 8 s (72 k-points) on 16 vCPUs (AMD EPYC).", "r²SCAN single point with band energies, 3 runs (56 atoms, 20 k-points): from 7 s (bands at 27 k-points) to 21 s (bands at 68 k-points) on 16 vCPUs, summing to 45 s.", "r²SCAN+SOC single point with band energies (56 atoms, 20 k-points, with a search for the band edges over many further k-points): 17 s on 16 vCPUs (AMD EPYC).", "Together these used 38 vCPU-minutes.", "Of these, the runs added for a study of the band edges with spin–orbit coupling (methods run: r²SCAN, r²SCAN+SOC) used 20 vCPU-minutes.", "A calculation may also rest on runs that weren't added for it."]}}